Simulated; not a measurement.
{"formula": "FeRuPtGa", "space_group": "F-43m", "property": "relaxed structure and formation energy", "method": {"name": "r²SCAN", "program": "our DFT code", "known_error": "On magnetic metals in our tests, it missed measured formation enthalpies by 0.08 eV per atom and volumes by 2% on average. Its competing phases and elements may have used any of our builds. Put on one zero, their energies agreed within 0.13 meV per atom in nine of ten, but about one magnetic run in fifty ended in another state."}, "notes": ["A learned potential took the relaxation's first steps, and DFT finished it. No distortion of lower symmetry was looked for, except any that an order of spins or orbitals brings, so the crystal may be unstable against one.", "The values with spin–orbit coupling rest on a further run, with no atom moved and the spins started along c. All the others leave it out. In our tests on six compounds, our DFT code and VASP differed by 0.01 eV per atom on average in the coupling's effect on the formation energy.", "The hull is built from a list of measured and predicted phases of these elements, in the same method. Most of those were relaxed by a learned potential and then loosely by DFT, which in a few left the potential's cell as it was.", "In our tests the cohesive energies of 22 transition metals missed by 0.4 eV per atom on average, and a compound carries its elements' errors in proportion.", "The states at the Fermi level are averaged over about 0.1 eV.", "Our list of phases has no other structure of this formula, so none was compared.", "r²SCAN puts the magnetic metals Cr, Fe and Co too low in energy beside many of their compounds, so one that has been made can seem unstable, most of all where that element is among its competing phases. In our tests, the formation energies of CoSb, Co₂P, Zr₂Co, HfCo₂, FeGe, FeSi and Cr₃Si lay about 0.1 to 0.2 eV per atom above measured ones, but those of Pt's alloys with Cr or Fe (CrPt₃, FePt, FePt₃ and Fe₃Pt) lay about as far below.", "The magnetic orders were compared without spin–orbit coupling, which is strong on Ru, and can change which is lowest.", "r²SCAN can give a metal moments that are too large, or that the real one lacks, and can choose the wrong order."], "structure": {"cell": {"a": 6.044}, "sites": [["Fe", "4a", 0, 0, 0], ["Ru", "4c", 0.25, 0.25, 0.25], ["Pt", "4d", 0.75, 0.75, 0.75], ["Ga", "4b", 0.5, 0.5, 0.5]], "relaxed_in": "r²SCAN", "before_relaxation": {"source": "a calculated one from the Alexandria database", "space_group": "F-43m", "cell": {"a": 6.086}, "sites": [["Fe", "4a", 0, 0, 0], ["Ru", "4c", 0.25, 0.25, 0.25], ["Pt", "4d", 0.75, 0.75, 0.75], ["Ga", "4b", 0.5, 0.5, 0.5]]}}, "values": {"formation_energy_eV_per_atom": -0.385, "energy_above_hull_meV_per_atom": 0, "cohesive_energy_eV_per_atom": 5.26, "band_gap_eV": 0.0, "states_at_fermi_level_per_eV_per_atom": 0.37, "unenhanced_sommerfeld_coefficient_mJ_per_K2_per_mol_of_atoms": 0.88, "density_g_per_cm3": 12.69, "volume_Å3_per_atom": 13.8, "magnetic_order": "ferromagnetic", "kind_of_order_is_decided_in_this_method": true, "net_moment_μB_per_formula_unit": 4.5, "formation_energy_with_spin_orbit_eV_per_atom": -0.374, "band_gap_with_spin_orbit_eV": 0.0, "states_at_fermi_level_with_spin_orbit_per_eV_per_atom": 0.38, "dimensions_of_bonding": 3, "is_polar": false, "nearest_neighbours_Å": {"Fe–Pt": 2.62, "Fe–Ru": 2.62, "Ru–Ga": 2.62}, "neighbours": {"Fe": "4 Ru at 2.62 Å, 4 Pt at 2.62 Å and 6 Ga at 3.02 Å", "Ru": "4 Fe at 2.62 Å, 4 Ga at 2.62 Å and 6 Pt at 3.02 Å", "Pt": "4 Fe at 2.62 Å, 4 Ga at 2.62 Å and 6 Ru at 3.02 Å", "Ga": "4 Ru at 2.62 Å, 4 Pt at 2.62 Å and 6 Fe at 3.02 Å"}, "lowest_mixture_of_other_formulas": [{"formula": "Ru2FeGa", "space_group": "Fm-3m", "share_of_atoms": 0.5, "formation_energy_eV_per_atom": -0.226, "structure_is_from": "the Materials Project"}, {"formula": "FePt", "space_group": "P4/mmm", "share_of_atoms": 0.25, "formation_energy_eV_per_atom": -0.341, "structure_is_from": "the Materials Project"}, {"formula": "PtGa", "space_group": "P6_3/mmc", "share_of_atoms": 0.25, "formation_energy_eV_per_atom": -0.708, "structure_is_from": "Alexandria"}], "energy_above_that_mixture_meV_per_atom": -10}, "notes_on_the_results": {"notes": ["The formation energy is relative to ferromagnetic bcc Fe, hcp Ru, fcc Pt and α-Ga."]}, "run_times": {"relaxation_and_ground_state": ["The learned potential PET-OMat, first guess at the structure, which DFT may not use (4 atoms): 8 s on 4 vCPUs (AMD EPYC).", "Our DFT code, r²SCAN single point, 8 runs: from 5 s (4 atoms, 9×9×9 k-mesh, light settings) to 30 s (8 atoms, 768 k-points, spin-polarised) on 4 vCPUs, summing to 92 s.", "Our DFT code, r²SCAN single point, 2 runs (16 atoms, 256 k-points, spin-polarised, light settings): 9 to 16 s each on 16 vCPUs (AMD EPYC).", "Our DFT code, r²SCAN relaxation (4 atoms, 9×9×9 k-mesh, spin-polarised, 4 steps): 11 s on 4 vCPUs (AMD EPYC).", "Our DFT code, r²SCAN relaxation (4 atoms, 16×16×16 k-mesh, spin-polarised, 4 steps): 11 s on 16 vCPUs (AMD EPYC).", "Our DFT code, r²SCAN single point with band energies (4 atoms, 16×16×16 k-mesh, bands at 132 k-points, spin-polarised): 33 s on 4 vCPUs (Intel Xeon).", "Our DFT code, r²SCAN single point with density of states (4 atoms, 14×14×14 k-mesh, spin-polarised): 24 s on 4 vCPUs (Intel Xeon).", "Our DFT code, r²SCAN+SOC single point with density of states (4 atoms, 14×14×14 k-mesh): 40 s on 16 vCPUs (AMD EPYC).", "Together these used 31 vCPU-minutes."]}}